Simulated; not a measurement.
{"formula": "Ag3(AsO4)2", "space_group": "P2_1/c", "property": "lattice thermal conductivity", "of": {"temperature_K": 300}, "method": {"name": "the phonons' Boltzmann equation with three-phonon, four-phonon and isotope scattering but none by spins, and wave-like tunnelling between branches, on forces from r²SCAN", "program": "The DFT code, phono3py 4.13 and FourPhonon 1.3, with our own scripts for the force constants", "known_error": "In our test of r²SCAN near 300 K on 7 crystals with such strongly damped phonons, it was typically a factor of 1.4 from the measured value, and mostly too low. None of those was a metal or a magnet, or held hydrogen."}, "notes": ["The crystal is taken as perfectly ordered, and any mixing of its elements on one kind of site, as in a solid solution, would usually lower the conductivity, and greatly if their masses differ widely.", "The conductivity is a mean over directions, for the perfect lattice as it is at 0 K, whether or not that survives to this temperature.", "The force constants were fitted to the forces in 70 randomly displaced supercells, with Born charges found by perturbation theory with PBEsol+U, on the crystal as relaxed in that, with a U of 5 eV on Ag.", "The forces are those of the ferrimagnetic state that was calculated, at 0 K. Heat that the spins carry is left out, and so is their scattering of phonons. That scattering would lower the lattice's part, above all where the spins are disordered. In our test at 300 K, MnF₂, MnO and MnTe, and NiO and Fe₂O₃ with a U, came out at 0.7 to 1.4 times their measured conductivities, but Cr₂O₃ at 3.4 times.", "The strongest bonds set the cubic forces' share, which says little of a loosely held atom.", "The carriers' medians are weighted by the heat that each mode carries, and that of the free path needn't be the product of the other two. These medians follow whichever modes still carry the heat, so more scattering can raise them.", "Branches are counted from the lowest at each wavevector.", "The phonons' mesh has 243 wavevectors, and a listed mode's share of the heat is that of all its equivalent wavevectors together. The modes nearest Γ also stand for the longer waves that the mesh misses, so their shares, and those of the lowest frequencies, depend on the mesh. The four-phonon rates are sampled at random, so the lifetime and share of a mode that is scattered mostly that way can be far off.", "Tunnelling between branches is in the conductivity, and is left out of the shares of the heat and of the medians.", "An element's sites are numbered in the order in which the structure lists them.", "The heat capacity and the diffusivity too are the vibrations' alone.", "Wavevectors q are in the reciprocal axes of the conventional cell.", "The remaining notes are on the crystal's structure and ground state.", "r²SCAN can choose the wrong magnetic order, or give one to a crystal that really has none."], "caution": "Some of these results are doubtful; see the notes after them.", "values": {"conductivity_W_per_m_K": 1.6, "conductivity_by_axis_W_per_m_K": {"a": 1.6, "b": 1.4, "c": 1.8}, "isotopically_pure_conductivity_W_per_m_K": 1.6, "conductivity_in_100_nm_grains_W_per_m_K": 1.3, "conductivity_by_axis_within_one_100_nm_grain_W_per_m_K": {"a": 1.3, "b": 1.2, "c": 1.5}, "frequency_below_which_heat_is_carried_in_100_nm_grains_cm-1": {"50%": 51, "90%": 172}, "percent_of_heat_by_the_lowest_three_branches_in_100_nm_grains": 48, "lattice_thermal_diffusivity_mm2_per_s": 0.68, "isochoric_heat_capacity_MJ_per_m3_K": 2.37, "heat_carriers": {"median_free_path_nm": 17, "median_speed_km_per_s": 1.9, "median_lifetime_ps": 8.8, "percent_of_heat_capacity_that_carries_half_the_heat": 0.56}, "frequency_below_which_heat_is_carried_cm-1": {"50%": 39, "90%": 148}, "percent_of_heat_by_frequency_cm-1": {"0 to 25": 26, "25 to 50": 35, "50 to 75": 11, "75 to 100": 10, "100 to 125": 5, "125 to 150": 3, "150 to 175": 2, "175 to 200": 2, "200 to 225": 1, "over 225": 4}, "percent_of_heat_by_branch": {"1": 20, "2": 26, "3": 13, "4": 3, "5": 5, "6": 1, "7 to 78": 32}, "modes_that_carry_the_most_heat": [{"branch": 3, "at": "q = (1/9, 0, 0)", "equivalent_wavevectors": 2, "frequency_cm-1": 31, "speed_km_per_s": 4.4, "lifetime_ps": 17, "percent_of_heat": 3.8}, {"branch": 2, "at": "q = (1/9, 0, −1/9)", "equivalent_wavevectors": 2, "frequency_cm-1": 16, "speed_km_per_s": 2.0, "lifetime_ps": 72, "percent_of_heat": 3.6}, {"branch": 2, "at": "q = (0, 0, 1/9)", "equivalent_wavevectors": 2, "frequency_cm-1": 17, "speed_km_per_s": 2.3, "lifetime_ps": 48, "percent_of_heat": 3.2}, {"branch": 1, "at": "q = (0, 0, 1/9)", "equivalent_wavevectors": 2, "frequency_cm-1": 16, "speed_km_per_s": 2.2, "lifetime_ps": 54, "percent_of_heat": 3.2}, {"branch": 2, "at": "q = (1/9, 0, 0)", "equivalent_wavevectors": 2, "frequency_cm-1": 16, "speed_km_per_s": 2.2, "lifetime_ps": 53, "percent_of_heat": 3.1}, {"branch": 1, "at": "q = (0, 1/3, 0)", "equivalent_wavevectors": 2, "frequency_cm-1": 18, "speed_km_per_s": 1.9, "lifetime_ps": 36, "percent_of_heat": 2.5}, {"branch": 1, "at": "q = (0, 1/3, 1/9)", "equivalent_wavevectors": 4, "frequency_cm-1": 24, "speed_km_per_s": 2.2, "lifetime_ps": 19, "percent_of_heat": 2.5}, {"branch": 2, "at": "q = (0, 1/3, 1/9)", "equivalent_wavevectors": 4, "frequency_cm-1": 27, "speed_km_per_s": 2.2, "lifetime_ps": 18, "percent_of_heat": 2.4}], "heat_capacity_weighted_anharmonic_linewidth_percent_of_frequency": 4.1, "cubic_forces_at_classical_thermal_displacements_percent_of_harmonic": 19, "four_phonon_percent_of_heat_carrying_phonons_scattering": 26, "tunnelling_percent_of_conductivity": 23}, "structure": {"cell": {"a": 5.847, "b": 11.99, "c": 5.442, "beta": 112.47}, "sites": [["Ag", "2a", 0, 0, 0], ["Ag", "4e", 0.363, 0.1538, 0.7015], ["As", "4e", 0.2492, 0.6215, 0.0967], ["O", "4e", -0.0089, 0.2061, 0.459], ["O", "4e", 0.2142, -0.0015, 0.7566], ["O", "4e", 0.2923, 0.5782, 0.816], ["O", "4e", 0.5194, 0.6781, 0.3054]], "relaxed_in": "r²SCAN", "starting_structure": "a guess, made by putting other elements into another crystal's structure, and relaxing or resizing it with learned potentials"}, "ground_state": {"method": "r²SCAN", "program": "dft", "energy_above_hull_meV_per_atom": 40, "magnetic_order": "ferrimagnetic"}, "notes_on_the_results": {"notes": ["The conductivity would be 35% higher without four-phonon scattering, and 1% lower in the relaxation-time approximation.", "Our own correction for the longest sound waves, which phono3py's mesh samples poorly, gives 12% of the conductivity.", "The grains' walls are taken to scatter every phonon. The conductivity in grains includes 0.37 W/(m K) of tunnelling, which was calculated again with the walls' scattering added to the modes' widths. The values by axis within one grain include tunnelling.", "Tunnelling isn't calculated again for the mean values without four-phonon scattering and with one isotope of each element, but is held at 0.37 W/(m K).", "By the fitted force constants, the lowest optical mode at Γ is 41 cm⁻¹, with 59% of its kinetic energy on Ag (59% on Ag2) and 31% on O (26% on O1); and the lowest mode of the waves that double the cell, at q = (0, 1/2, 0), is 27 cm⁻¹, moving the atoms mostly along c, with 50% of its kinetic energy on Ag (32% on Ag2 and 18% on Ag1), 26% on As and 24% on O. Under 40 cm⁻¹ the fit can be off by tens of cm⁻¹, and can hide a weak instability. A mode can be low because its atoms are heavy, so these shares needn't show which atom is held most loosely.", "At 300 K its phonons are strongly damped. Heat then also shifts their frequencies, which is left out, and can change the value by a third or more.", "A separate calculation of its harmonic spectrum, by frozen waves, found no imaginary mode at its own wavevectors.", "The remaining notes are on the crystal's structure and ground state.", "The crystal's relaxation moved far from the starting structure.", "Without a U, the gap in r²SCAN of a compound with moments on an open d shell can be several times too narrow."]}, "run_times": {"this_property": ["Drawing of randomly displaced supercells: 6 s on 4 vCPUs (Intel Xeon).", "r²SCAN single point, 74 runs (spin-polarised): from 32 s (78 atoms, 16 k-points) to 14 min (130 atoms, 36 k-points) on 16 vCPUs, summing to 3.7 h.", "PBEsol+U single point, 2 runs (26 atoms, 24 k-points, spin-polarised): 20 to 27 s each on 4 vCPUs (Intel Xeon).", "PBEsol+U single point, 2 runs (26 atoms, spin-polarised): 11 s (126 k-points) and 62 s (128 k-points) on 16 vCPUs.", "PBEsol+U search for the lowest filling of the orbitals (26 atoms, 10 k-points, spin-polarised, light settings): 29 s on 4 vCPUs (Intel Xeon).", "PBEsol+U relaxation (26 atoms, 60 k-points, spin-polarised, 7 steps): 55 s on 16 vCPUs (Intel Xeon).", "PBEsol+U single point with band energies, 3 runs (26 atoms, 126 k-points, spin-polarised): from 15 s (bands at 39 k-points) to 34 s (bands at 20 k-points) on 16 vCPUs, summing to 78 s.", "PBEsol+U DFPT permittivity and Born charges with their ground state (26 atoms, 126 k-points, 864-point k-mesh for the field's response in a reduced basis, spin-polarised): 9.6 min on 32 vCPUs (AMD EPYC).", "phono3py and FourPhonon, phonon Boltzmann transport with three-phonon scattering and randomly sampled four-phonon processes, after a fit of force constants to given forces (26 atoms, 243 three-phonon q-points): 6.9 min on 16 vCPUs (AMD EPYC).", "Together these used 67 vCPU-hours."]}}